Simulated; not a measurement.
{"molecule": "Ir(EtCp)(CO)2", "what": "How dicarbonyl(ethylcyclopentadienyl)iridium ionises, takes up an electron and breaks into ions, in the gas", "formula": "C9H9IrO2", "ligands": {"EtCp": "ethylcyclopentadienyl", "CO": "carbonyl"}, "about": "Each species is calculated as one molecule in vacuum, in its lowest form found. Molecules are chosen to fill series, and some have never been made.", "series": ["The ions of M(EtCp)(CO)2, in the gas", "The ions of Ir(CO)2X, in the gas", "The ions of Ir(EtCp)(CO)ₙ, in the gas", "Ions by the loss of EtCp from M(EtCp)(CO)2, in the gas", "Ions by the loss of X from Ir(CO)2X, in the gas", "Ions by the loss of EtCp from Ir(EtCp)(CO)ₙ, in the gas", "Ions by the loss of CO from M(EtCp)(CO)2, in the gas", "Ions by the loss of CO from Ir(CO)2X, in the gas"], "method": {"program": "PySCF 2.15.1, with density fitting. Our own code converges most of its orbitals, by direct minimisation, moves the atoms, and does some of its sums in a faster order.", "structures": "Relaxed in ωB97X-D3(BJ) and def2-TZVP (def2-SVP on C and H past 12 atoms), with core potentials beyond Kr, and with diffuse s and p functions for an anion. Differences of its forces gave the harmonic vibrations. Hirshfeld's charges and spins rest on spherical, spin-restricted Hartree–Fock atoms in their ground configurations, with fractional fillings.", "search": "A neutral's shapes, conformers and spins were searched with the learned potential OrbMol-v2, and then with DFT. Each ion was relaxed in its likely spins, first in def2-SVP, from the neutral's structure, from forms that the potential proposed and, with up to 8 atoms, from stretched and bent ones. It's the lowest form that any start reached, even if its bonds changed. Other isomers weren't searched for, and may lie lower.", "energies": "Differences of single points on those structures, with all electrons and scalar relativity (X2C), in x2c-TZVPPall with diffuse s, p and d functions (on H, x2c-TZVPall with a diffuse s). Each electronic state is the lowest found in ωB97X-D3(BJ), and the other methods start from it. Open shells are unrestricted, and so is a singlet where that was found to lower it. The main method is ωB97M-V, whose VV10 term is added after convergence, and B2GP-PLYP is a double hybrid. Each species has the spin that is lowest in ωB97M-V, unless all three other functionals put another lower. PBE0, and r²SCAN more so, tend to spread a hole or an extra electron too widely, which makes such ions too stable. An anion counts only if it holds its electron, in ωB97M-V and at its own structure, since the energy of one that doesn't depends on the basis.", "shared_terms": "Every method's value includes the same spin–orbit shift, from two-component X2C with Boettger's screening, in a split-valence basis, with 30% exact and 70% non-collinear Slater exchange, whose spin part is scaled where a transition metal's spin would otherwise change. In tests that scaling itself lowered a state by up to 0.14 eV (2% of an ionisation energy), and which states had it isn't recorded. The shift can also miss much of a degenerate level's lowering, which matters most in small radicals of heavy metals. Adiabatic values and thresholds are for 0 K, with the same unscaled zero-point energies. Vertical ones have none. An affinity is positive where the anion lies below the neutral.", "neutrals_whose_search_was_refined_in_PBE0-D3(BJ)_in_dft": ["Ir(EtCp)(CO)2", "Ir(CO)2", "EtCp", "Ir(EtCp)(CO)", "CO"]}, "checks_against_measurements": ["On 24 measured vertical ionisation energies of transition metals' compounds (d⁰ and d¹⁰ halides and oxides, metallocenes and two carbonyls), ωB97M-V is off by a mean of 0.22 eV (2.3%), which passes the limit of 5% that was set beforehand, as do its trends. It had no case like this one, so this counts as unchecked.", "On 23 measured adiabatic ionisation energies of transition metals' compounds (small oxides, carbonyls, Cp compounds and three monofluorides), ωB97M-V is off by a mean of 0.22 eV (2.9%), which passes the limit of 5% that was set beforehand, as do its trends. It had no case like this one, so this counts as unchecked.", "On 36 measured adiabatic electron affinities of transition metals' compounds (mostly oxides and carbonyls, with only two halides), ωB97M-V is off by a mean of 0.20 eV (9.8%), which passes the limit of 12% that was set beforehand, as do its trends. It had no case like this one, so this counts as unchecked.", "On 14 measured vertical detachment energies (two thirds of them of metal halides' closed-shell anions), ωB97M-V is off by a mean of 0.13 eV (2.7%), but that is too few to judge. It gave no value for 1 more. Its mean signed error is -2.0%, and its largest is 0.22 eV. Its differences between related molecules are 17% off, and 5 of the 5 that are clearly not zero have the right sign. The other methods' mean errors are PBE0-D3(BJ) 11.1% on 14, r²SCAN-D4 15.0% on 14, B2GP-PLYP-D3(BJ) 5.4% on 14, CCSD(T) 1.2% on 14.", "On 16 measured thresholds of dissociative ionisation (of halomethanes, three hydrides and three carbonyls), ωB97M-V is off by a mean of 0.25 eV (2.1%), which passes the limit of 3% that was set beforehand, as do its trends. It had no case like this one, so this counts as unchecked.", "Vertical affinities and the other thresholds have no check of their own."], "check_of_the_search": "120 of these molecules, of up to 25 atoms, were drawn at random and calculated again from other starts, with twice the search. Of 63 main-group ones, 59 kept their ionisation energies and adiabatic affinity within 0.05 eV (about 0.5% of an ionisation energy), and in 1 a value changed by over 0.2 eV or only one search found the ion. Of 57 with a transition metal, 54 kept their ionisation energies and adiabatic affinity within 0.05 eV (about 0.5% of an ionisation energy), and in none a value changed by over 0.2 eV or only one search found the ion.", "check_in_a_second_code": "Psi4 1.11 repeated ωB97M-V's single points for 56 small molecules drawn at random, from its own first guess and with no search for the electronic state. Of 99 adiabatic ionisation energies and affinities, 88 agree within 0.02 eV (about 0.2% of an ionisation energy, or 1% of an affinity), and 9 differ by over 0.1 eV. In 8 of those Psi4's total energies are the higher, as they would be if it stopped in a higher state. The median difference is 0.3 meV. ", "doubts": ["Some of these results are doubtful; see the notes after them."], "ionisation": {"vertical_ionisation_energy": {"eV": {"ωB97M-V": 7.46, "PBE0-D3(BJ)": 7.43, "r²SCAN-D4": 7.39, "B2GP-PLYP-D3(BJ)": 7.5}, "agreement": "They agree on its sign, and span 0.11 eV (1% of ωB97M-V's).", "of_which_eV": {"spin–orbit": -0.02}}, "adiabatic_ionisation_energy": {"eV": {"ωB97M-V": 7.15, "PBE0-D3(BJ)": 7.21, "r²SCAN-D4": 7.25, "B2GP-PLYP-D3(BJ)": 7.33}, "agreement": "They agree on its sign, and span 0.18 eV (3% of ωB97M-V's).", "of_which_eV": {"zero-point": 0.0, "spin–orbit": -0.03}}, "the_ion's_relaxation_from_the_neutral's_structure_in_ωB97M-V_eV": -0.31, "the_orbital_that_is_emptied_in_ωB97M-V": {"percent_on": {"C 2p": 57, "Ir 5d": 25, "O 2p": 13}, "rms_radius_Å": 2.2, "without_that_electron_it_is_a": "doublet"}}, "attachment": {"adiabatic_electron_affinity": {"eV": {"ωB97M-V": 0.04, "PBE0-D3(BJ)": 0.2, "r²SCAN-D4": 0.43, "B2GP-PLYP-D3(BJ)": 0.29}, "agreement": "They leave its sign open, as one is within 0.05 eV of zero, and span 0.39 eV.", "of_which_eV": {"zero-point": 0.14, "spin–orbit": -0.01}}, "anion's_vertical_detachment_energy": {"eV": {"ωB97M-V": 1.03, "PBE0-D3(BJ)": 1.14, "r²SCAN-D4": 1.2, "B2GP-PLYP-D3(BJ)": 1.16}, "agreement": "They agree on its sign, and span 0.17 eV (17% of ωB97M-V's).", "of_which_eV": {"spin–orbit": 0.01}}, "the_extra_electron's_orbital_in_the_relaxed_anion_in_ωB97M-V": {"percent_on": {"C 2p": 44, "Ir 5d": 25, "O 2p": 12, "C 2s": 11, "beyond the free atoms' filled and partly filled shells": 8}, "rms_radius_Å": 2.3, "without_that_electron_it_is_a": "singlet"}, "notes": ["At the neutral's structure, Ir(EtCp)(CO)2⁻ isn't bound in these calculations, so no vertical affinity is given.", "With its dipole of 3.9 D in ωB97M-V, the neutral may hold an electron very weakly at its own structure, farther out than these bases reach."]}, "breaking": {"a_threshold_is": "The least energy that an electron has to bring, for two parts at rest in their lowest forms. An ion can appear later than that, since no barrier or rate of breaking is calculated, and attachment happens only at the molecule's resonances, which aren't calculated either. A negative threshold means that the step gives out energy. To break a bond into neutrals or an ion pair, an electron usually has to excite the molecule first, which can take several eV more than the energy given. Only the breaks that are listed were calculated, and another, such as one within a ligand or the loss of H2 or HX, may need less.", "breaks": [{"parts": [{"species": "Ir(CO)2", "name": "dicarbonyliridium", "spins": {"Ir(CO)2": "doublet", "Ir(CO)2⁺": "singlet", "Ir(CO)2⁻": "singlet"}, "in_ωB97M-V_eV": {"adiabatic ionisation energy": 8.48, "adiabatic electron affinity": 1.62}}, {"species": "EtCp", "name": "ethylcyclopentadienyl radical", "spins": {"EtCp": "doublet", "EtCp⁺": "triplet", "EtCp⁻": "singlet"}, "in_ωB97M-V_eV": {"adiabatic ionisation energy": 7.92, "adiabatic electron affinity": 1.67}}], "thresholds": [{"bond dissociation energy at 0 K": "Ir(EtCp)(CO)2 → Ir(CO)2 + EtCp", "eV": {"ωB97M-V": 4.04, "PBE0-D3(BJ)": 4.15, "r²SCAN-D4": 4.08, "B2GP-PLYP-D3(BJ)": 4.45}, "agreement": "They agree on its sign, and span 0.41 eV (10% of ωB97M-V's).", "of_which_eV": {"zero-point": -0.17, "spin–orbit": -0.23}}, {"dissociative ionisation": "e⁻ + Ir(EtCp)(CO)2 → Ir(CO)2⁺ + EtCp + 2 e⁻", "eV": {"ωB97M-V": 12.53, "PBE0-D3(BJ)": 12.6, "r²SCAN-D4": 12.59, "B2GP-PLYP-D3(BJ)": 12.97}, "agreement": "They agree on its sign, and span 0.44 eV (4% of ωB97M-V's).", "of_which_eV": {"zero-point": -0.14, "spin–orbit": 0.05}, "dissociation_energy_of_Ir(EtCp)(CO)2⁺_into_these_in_ωB97M-V_eV": 5.38}, {"dissociative ionisation": "e⁻ + Ir(EtCp)(CO)2 → Ir(CO)2 + EtCp⁺ + 2 e⁻", "eV": {"ωB97M-V": 11.97, "PBE0-D3(BJ)": 11.96, "r²SCAN-D4": 11.84, "B2GP-PLYP-D3(BJ)": 12.25}, "agreement": "They agree on its sign, and span 0.41 eV (3% of ωB97M-V's).", "of_which_eV": {"zero-point": -0.15, "spin–orbit": -0.23}, "dissociation_energy_of_Ir(EtCp)(CO)2⁺_into_these_in_ωB97M-V_eV": 4.82}, {"dissociative attachment": "e⁻ + Ir(EtCp)(CO)2 → Ir(CO)2⁻ + EtCp", "eV": {"ωB97M-V": 2.42, "PBE0-D3(BJ)": 2.11, "r²SCAN-D4": 1.82, "B2GP-PLYP-D3(BJ)": 2.08}, "agreement": "They agree on its sign, and span 0.60 eV (25% of ωB97M-V's).", "of_which_eV": {"zero-point": -0.18, "spin–orbit": 0.06}, "dissociation_energy_of_Ir(EtCp)(CO)2⁻_into_these_in_ωB97M-V_eV": 2.47}, {"dissociative attachment": "e⁻ + Ir(EtCp)(CO)2 → Ir(CO)2 + EtCp⁻", "eV": {"ωB97M-V": 2.38, "PBE0-D3(BJ)": 2.54, "r²SCAN-D4": 2.51, "B2GP-PLYP-D3(BJ)": 2.72}, "agreement": "They agree on its sign, and span 0.34 eV (14% of ωB97M-V's).", "of_which_eV": {"zero-point": -0.19, "spin–orbit": -0.23}, "dissociation_energy_of_Ir(EtCp)(CO)2⁻_into_these_in_ωB97M-V_eV": 2.42}, {"ion pair": "e⁻ + Ir(EtCp)(CO)2 → Ir(CO)2⁻ + EtCp⁺ + e⁻", "eV": {"ωB97M-V": 10.35, "PBE0-D3(BJ)": 9.92, "r²SCAN-D4": 9.58, "B2GP-PLYP-D3(BJ)": 9.88}, "agreement": "They agree on its sign, and span 0.77 eV (7% of ωB97M-V's).", "of_which_eV": {"zero-point": -0.15, "spin–orbit": 0.06}}]}, {"parts": [{"species": "Ir(EtCp)(CO)", "name": "carbonyl(ethylcyclopentadienyl)iridium", "spins": {"Ir(EtCp)(CO)": "triplet", "Ir(EtCp)(CO)⁺": "doublet", "Ir(EtCp)(CO)⁻": "doublet"}, "in_ωB97M-V_eV": {"adiabatic ionisation energy": 6.65, "adiabatic electron affinity": 1.52}}, {"species": "CO", "name": "carbon monoxide", "spins": {"CO": "singlet", "CO⁺": "doublet"}, "in_ωB97M-V_eV": {"adiabatic ionisation energy": 14.21}, "notes": ["No form of CO⁻ was found that holds its electron and lies less than 1 eV above CO, in ωB97X-D3(BJ) and without zero-point energy."]}], "thresholds": [{"bond dissociation energy at 0 K": "Ir(EtCp)(CO)2 → Ir(EtCp)(CO) + CO", "eV": {"ωB97M-V": 2.81, "PBE0-D3(BJ)": 3.09, "r²SCAN-D4": 3.1, "B2GP-PLYP-D3(BJ)": 3.22}, "agreement": "They agree on its sign, and span 0.41 eV (15% of ωB97M-V's).", "of_which_eV": {"zero-point": -0.13, "spin–orbit": -0.07}}, {"dissociative ionisation": "e⁻ + Ir(EtCp)(CO)2 → Ir(EtCp)(CO)⁺ + CO + 2 e⁻", "eV": {"ωB97M-V": 9.46, "PBE0-D3(BJ)": 9.78, "r²SCAN-D4": 9.92, "B2GP-PLYP-D3(BJ)": 9.87}, "agreement": "They agree on its sign, and span 0.46 eV (5% of ωB97M-V's).", "of_which_eV": {"zero-point": -0.11, "spin–orbit": -0.07}, "dissociation_energy_of_Ir(EtCp)(CO)2⁺_into_these_in_ωB97M-V_eV": 2.31}, {"dissociative ionisation": "e⁻ + Ir(EtCp)(CO)2 → Ir(EtCp)(CO) + CO⁺ + 2 e⁻", "eV": {"ωB97M-V": 17.02, "PBE0-D3(BJ)": 17.07, "r²SCAN-D4": 16.93, "B2GP-PLYP-D3(BJ)": 17.25}, "agreement": "They agree on its sign, and span 0.32 eV (2% of ωB97M-V's).", "of_which_eV": {"zero-point": -0.12, "spin–orbit": -0.07}, "dissociation_energy_of_Ir(EtCp)(CO)2⁺_into_these_in_ωB97M-V_eV": 9.87}, {"dissociative attachment": "e⁻ + Ir(EtCp)(CO)2 → Ir(EtCp)(CO)⁻ + CO", "eV": {"ωB97M-V": 1.29, "PBE0-D3(BJ)": 1.55, "r²SCAN-D4": 1.51, "B2GP-PLYP-D3(BJ)": 1.43}, "agreement": "They agree on its sign, and span 0.26 eV (20% of ωB97M-V's).", "of_which_eV": {"zero-point": -0.19, "spin–orbit": -0.04}, "dissociation_energy_of_Ir(EtCp)(CO)2⁻_into_these_in_ωB97M-V_eV": 1.33}, {"ion pair": "e⁻ + Ir(EtCp)(CO)2 → Ir(EtCp)(CO)⁻ + CO⁺ + e⁻", "eV": {"ωB97M-V": 15.5, "PBE0-D3(BJ)": 15.53, "r²SCAN-D4": 15.35, "B2GP-PLYP-D3(BJ)": 15.46}, "agreement": "They agree on its sign, and span 0.18 eV (1% of ωB97M-V's).", "of_which_eV": {"zero-point": -0.18, "spin–orbit": -0.04}}]}], "notes": ["In ωB97M-V the lowest dissociative ionisation here is e⁻ + Ir(EtCp)(CO)2 → Ir(EtCp)(CO)⁺ + CO + 2 e⁻, at 9.46 eV. It's the lowest in the other methods too.", "In ωB97M-V the lowest dissociative attachment here is e⁻ + Ir(EtCp)(CO)2 → Ir(EtCp)(CO)⁻ + CO, at 1.29 eV. It's the lowest in the other methods too."]}, "structures": [{"species": "Ir(EtCp)(CO)2", "spin": "singlet", "in_ωB97X-D3(BJ)": {"parts": [{"part": "Ir", "count": 1, "Hirshfeld_charge_e": 0.05}, {"part": "EtCp", "count": 1, "distances_Å": {"Ir–C": [2.235, 2.237, 2.282, 2.289, 2.292]}, "Hirshfeld_charge_e": 0.06}, {"part": "CO", "count": 2, "distances_Å": {"Ir–C": 1.86}, "Hirshfeld_charge_e": -0.05}], "angles_degrees": {"C–Ir–C": [89], "C–Ir–EtCp": [135, 136]}, "zero_point_energy_eV": 4.336, "atoms_Å": "Ir 0.000 0.000 0.000; C 0.171 -2.279 0.119; C -1.111 -1.913 0.601; C -2.451 -2.352 0.072; C -2.507 -2.509 -1.446; C -0.901 -1.060 1.752; C 0.499 -0.953 2.012; C 1.163 -1.651 0.958; H 0.378 -2.911 -0.743; H -3.209 -1.624 0.403; H -2.714 -3.308 0.559; H -3.513 -2.817 -1.769; H -1.797 -3.273 -1.799; H -2.254 -1.559 -1.942; H -1.697 -0.627 2.357; H 0.968 -0.411 2.831; H 2.242 -1.756 0.846; C 1.219 0.782 -1.167; O 1.986 1.247 -1.886; C -1.205 1.363 -0.371; O -1.973 2.193 -0.581"}}, {"species": "Ir(EtCp)(CO)2⁺", "spin": "doublet", "⟨S²⟩_in_ωB97M-V": 0.75, "starts_relaxed": {"by the learned potential": 30, "by DFT": 3}, "in_ωB97X-D3(BJ)": {"parts": [{"part": "Ir", "count": 1, "Hirshfeld_charge_e": 0.21, "Hirshfeld_spin": 0.5}, {"part": "EtCp", "count": 1, "distances_Å": {"Ir–C": [2.2, 2.201, 2.225, 2.226, 2.265]}, "Hirshfeld_charge_e": 0.5, "Hirshfeld_spin": 0.32}, {"part": "CO", "count": 2, "distances_Å": {"Ir–C": 1.929}, "Hirshfeld_charge_e": 0.14, "Hirshfeld_spin": 0.09}], "angles_degrees": {"C–Ir–C": [94], "C–Ir–EtCp": [131]}, "zero_point_energy_eV": 4.341, "atoms_Å": "Ir 0.000 0.000 0.000; C 0.632 -2.103 0.138; C -0.693 -2.043 0.690; C -1.913 -2.753 0.188; C -1.993 -2.874 -1.334; C -0.638 -1.117 1.787; C 0.730 -0.705 1.981; C 1.515 -1.315 0.962; H 0.938 -2.709 -0.714; H -2.804 -2.245 0.587; H -1.903 -3.758 0.647; H -2.913 -3.400 -1.624; H -1.146 -3.444 -1.746; H -2.009 -1.881 -1.812; H -1.483 -0.838 2.417; H 1.097 -0.033 2.758; H 2.589 -1.193 0.820; C 0.864 0.540 -1.638; O 1.412 0.819 -2.587; C -0.695 1.758 0.385; O -1.093 2.780 0.664"}}, {"species": "Ir(EtCp)(CO)2⁻", "spin": "doublet", "⟨S²⟩_in_ωB97M-V": 0.76, "starts_relaxed": {"by the learned potential": 26, "by DFT": 3}, "in_ωB97X-D3(BJ)": {"parts": [{"part": "Ir", "count": 1, "Hirshfeld_charge_e": 0.01, "Hirshfeld_spin": 0.3}, {"part": "EtCp", "count": 1, "distances_Å": {"Ir–C": [2.487, 2.488, 2.49, 2.49, 2.512]}, "Hirshfeld_charge_e": -0.45, "Hirshfeld_spin": 0.23}, {"part": "CO", "count": 1, "distances_Å": {"Ir–C": 1.817}, "Hirshfeld_charge_e": -0.27, "Hirshfeld_spin": 0.16}, {"part": "CO", "count": 1, "distances_Å": {"Ir–C": 1.844}, "Hirshfeld_charge_e": -0.29, "Hirshfeld_spin": 0.3}], "angles_degrees": {"C–Ir–C": [98], "C–Ir–EtCp": [128, 135]}, "zero_point_energy_eV": 4.198, "atoms_Å": "Ir 0.000 0.000 0.000; C 0.030 -2.484 0.098; C -1.162 -2.087 0.776; C -2.584 -2.316 0.333; C -2.714 -2.819 -1.104; C -0.771 -1.355 1.938; C 0.654 -1.334 1.998; C 1.149 -2.034 0.863; H 0.083 -3.051 -0.831; H -3.132 -1.362 0.428; H -3.077 -3.029 1.021; H -3.773 -2.930 -1.391; H -2.227 -3.800 -1.233; H -2.240 -2.109 -1.799; H -1.451 -0.902 2.661; H 1.256 -0.847 2.765; H 2.198 -2.173 0.600; C 1.261 1.252 -0.381; O 1.948 2.144 -0.712; C -1.401 0.783 -0.908; O -2.040 1.527 -1.562"}}], "notes_on_the_results": {"doubts": ["ωB97M-V lies 0.42 eV outside the other functionals' range for e⁻ + Ir(EtCp)(CO)2 → Ir(CO)2⁻ + EtCp⁺ + e⁻ (and over 0.3 eV for 2 more thresholds), so the main value is unsure. In smaller compounds of transition metals where it did so, CCSD(T) usually lay towards the others.", "The triplet of Ir(CO)2⁺ lies too close to its singlet to be sure of its spin.", "The methods disagree on the spin of EtCp⁺: the singlet is lower in ωB97M-V, by up to 0.08 eV. The relaxed EtCp⁺ is taken as the triplet in every method.", "The singlet of Ir(EtCp)(CO) lies too close to its triplet to be sure of its spin."]}, "run_times": ["ωB97X-D3(BJ) relaxations of a neutral species, with its vibrations, and its single points in four functionals and with spin–orbit coupling, and its ions at that structure, its Hartree–Fock orbitals and its dipole in small fields, in PySCF, 2 runs (19 to 21 atoms): 2,260 to 2,361 s each on 16 vCPUs (AMD EPYC).", "search over the ions' shapes, conformers and spins, with the learned potential OrbMol-v2, 4 runs (5 to 21 atoms): 35 to 220 s each on 4 vCPUs (AMD EPYC).", "ωB97X-D3(BJ) relaxations of a cation, with its vibrations, and its single points in four functionals and with spin–orbit coupling, in PySCF, 2 runs (19 to 21 atoms): 1,346 to 2,710 s each on 16 vCPUs (AMD EPYC, Intel Xeon).", "ωB97X-D3(BJ) relaxations of an anion, with its vibrations, and its single points in four functionals and with spin–orbit coupling, in PySCF, 2 runs (19 to 21 atoms): 2,347 to 2,966 s each on 16 vCPUs (Intel Xeon).", "ωB97X-D3(BJ) relaxations of a neutral species, with its vibrations, and its single points in four functionals and with spin–orbit coupling, and its ions at that structure, its Hartree–Fock orbitals and its dipole in small fields, in PySCF, 2 runs (2 to 5 atoms): 21 to 746 s each on 4 vCPUs (AMD EPYC).", "ωB97X-D3(BJ) relaxations of a cation, with its vibrations, and its single points in four functionals and with spin–orbit coupling, in PySCF, 2 runs (2 to 5 atoms): 26 to 709 s each on 4 vCPUs (AMD EPYC).", "ωB97X-D3(BJ) relaxations of an anion, with its vibrations, and its single points in four functionals and with spin–orbit coupling, in PySCF (5 atoms): 596 s on 4 vCPUs (AMD EPYC).", "ωB97X-D3(BJ) relaxations of a neutral species, with its vibrations, and its single points in four functionals and with spin–orbit coupling, and its ions at that structure, its Hartree–Fock orbitals and its dipole in small fields, in PySCF (16 atoms): 939 s on 8 vCPUs (AMD EPYC).", "ωB97X-D3(BJ) relaxations of a cation, with its vibrations, and its single points in four functionals and with spin–orbit coupling, in PySCF (16 atoms): 622 s on 8 vCPUs (AMD EPYC).", "ωB97X-D3(BJ) relaxations of an anion, with its vibrations, and its single points in four functionals and with spin–orbit coupling, in PySCF (16 atoms): 391 s on 8 vCPUs (Intel Xeon).", "ωB97X-D3(BJ) relaxations of an anion, in PySCF (2 atoms): 14 s on 4 vCPUs (AMD EPYC)."]}